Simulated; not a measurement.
{"formula": "SrZn2GaSi", "space_group": "Imm2", "property": "relaxed structure and formation energy", "method": {"name": "r²SCAN", "program": "dft", "known_error": "On alloys and other crystals with few anions or none in our tests, it missed measured formation enthalpies by 0.05 eV per atom and volumes by 1.5% on average. Its competing phases and elements may have used any of our builds. Put on one zero, their energies agreed within 0.13 meV per atom in nine of ten, but about one magnetic run in fifty ended in another state."}, "notes": ["A learned potential took the relaxation's first steps, and DFT finished it. No distortion of lower symmetry was looked for, except any that an order of spins or orbitals brings, so the crystal may be unstable against one.", "The hull is built from a list of measured and predicted phases of these elements, in the same method. Most of those were relaxed by a learned potential and then loosely by DFT, which in a few left the potential's cell as it was.", "The states at the Fermi level are averaged over about 0.1 eV.", "A label such as Zn1 counts that element's sites, in the structure's order.", "The formation energy is relative to fcc Sr (ferromagnetic in r²SCAN, unlike the real metal; the moments lower that metal by about 8 meV per Sr atom), hcp Zn, α-Ga and diamond Si."], "values": {"formation_energy_eV_per_atom": -0.372, "energy_above_hull_meV_per_atom": 31, "cohesive_energy_eV_per_atom": 2.82, "band_gap_eV": 0.0, "states_at_fermi_level_per_eV_per_atom": 0.2, "unenhanced_sommerfeld_coefficient_mJ_per_K2_per_mol_of_atoms": 0.47, "density_g_per_cm3": 5.39, "volume_Å3_per_atom": 19.49, "magnetic_order": "none", "dimensions_of_bonding": 3, "is_polar": true, "nearest_neighbours_Å": {"Zn–Si": 2.48, "Zn–Zn": 2.57, "Zn–Ga": 2.58, "Sr–Si": 3.24}, "neighbours": {"Sr": "4 Si at 3.24 Å, 8 Zn (4 at 3.25, 2 at 3.41 and 2 at 3.47 Å) and 4 Ga (2 at 3.40 and 2 at 3.48 Å)", "Zn1": "1 Si at 2.48 Å, 2 Zn at 2.57 Å, 2 Ga at 2.58 Å and 4 Sr at 3.25 Å", "Zn2": "2 Zn at 2.57 Å, 2 Si at 2.59 Å, 4 Ga at 3.00 Å and 4 Sr (2 at 3.41 and 2 at 3.47 Å) [distorted cuboctahedron]", "Ga": "6 Zn (2 at 2.58 and 4 at 3.00 Å), 2 Si at 2.58 Å and 4 Sr (2 at 3.40 and 2 at 3.48 Å) [distorted cuboctahedron]", "Si": "3 Zn (1 at 2.48 and 2 at 2.59 Å), 2 Ga at 2.58 Å and 4 Sr at 3.24 Å"}, "lowest_mixture_of_other_formulas": [{"formula": "SrZn2Si2", "space_group": "I4/mmm", "share_of_atoms": 0.403, "formation_energy_eV_per_atom": -0.361, "structure_is_by_analogy": true}, {"formula": "Sr4Zn51", "space_group": "R-3", "share_of_atoms": 0.245, "formation_energy_eV_per_atom": -0.219, "structure_is_from": "the Materials Project"}, {"formula": "Sr2Ga3Si", "space_group": "Fmmm", "share_of_atoms": 0.234, "formation_energy_eV_per_atom": -0.607, "structure_is_from": "OQMD"}, {"formula": "Sr2ZnGa7", "space_group": "P-4m2", "share_of_atoms": 0.119, "formation_energy_eV_per_atom": -0.468, "structure_is_from": "Alexandria"}], "energy_above_that_mixture_meV_per_atom": 25}, "structure": {"cell": {"a": 4.194, "b": 4.286, "c": 10.843}, "sites": [["Sr", "2a", 0, 0, 0], ["Zn", "2a", 0, 0, 0.3852], ["Zn", "2b", 0, 0.5, 0.7484], ["Ga", "2b", 0, 0.5, 0.2531], ["Si", "2a", 0, 0, 0.6139]], "relaxed_in": "r²SCAN", "before_relaxation": {"source": "a calculated one from the Alexandria database", "space_group": "Imm2", "cell": {"a": 4.263, "b": 4.312, "c": 10.908}, "sites": [["Sr", "2a", 0, 0, 0], ["Zn", "2a", 0, 0, 0.3851], ["Zn", "2b", 0, 0.5, 0.7474], ["Ga", "2b", 0, 0.5, 0.2512], ["Si", "2a", 0, 0, 0.612]]}}, "notes_on_the_results": {"notes": ["The crystal lies 31 meV per atom above another structure of this formula, one from OQMD in space group I4mm. That structure has a formation energy of −0.403 eV per atom and 19.5 Å³ per atom, and is listed with 5 atoms in its primitive cell. On its own mesh of k-points, that structure's gap is zero in r²SCAN.", "No lower state came from starting with parallel spins."]}, "run_times": {"relaxation_and_ground_state": ["The learned potential PET-MAD, first guess at the structure, which DFT may not use (5 atoms): 7 s on 4 vCPUs (AMD EPYC).", "r²SCAN single point, 5 runs (5 atoms): from 6 s (120 k-points, spin-polarised) to 21 s (864 k-points) on 4 vCPUs, summing to 64 s.", "r²SCAN relaxation (5 atoms, 432 k-points, 6 steps): 21 s on 4 vCPUs (AMD EPYC).", "r²SCAN relaxation (5 atoms, 864 k-points, 5 steps): 14 s on 16 vCPUs (Intel Xeon).", "r²SCAN single point with band energies (5 atoms, 480 k-points, bands at 331 k-points): 17 s on 4 vCPUs (AMD EPYC).", "Together these used 11 vCPU-minutes."]}}